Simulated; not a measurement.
{"formula": "CoPSe", "space_group": "P2_1/c", "property": "relaxed structure and formation energy", "method": {"name": "r²SCAN", "program": "dft", "known_error": "On compounds other than oxides and halides in our tests, it missed measured formation enthalpies by 0.06 eV per atom and volumes by 1.6% on average. Its competing phases and elements may have used any of our builds. Put on one zero, their energies agreed within 0.13 meV per atom in nine of ten, but about one magnetic run in fifty ended in another state."}, "notes": ["A learned potential took the relaxation's first steps, and DFT finished it. No distortion of lower symmetry was looked for, except any that an order of spins or orbitals brings, so the crystal may be unstable against one.", "The hull is built from a list of measured and predicted phases of these elements, in the same method. Most of those were relaxed by a learned potential and then loosely by DFT, which in a few left the potential's cell as it was.", "In our tests the cohesive energies of 22 transition metals missed by 0.4 eV per atom on average, and a compound carries its elements' errors in proportion."], "caution": "Some of these results are doubtful; see the notes after them.", "values": {"formation_energy_eV_per_atom": -0.473, "energy_above_hull_meV_per_atom": 0, "cohesive_energy_eV_per_atom": 4.02, "band_gap_eV": 0.3, "gap_is_direct": false, "least_direct_gap_eV": 0.8, "density_g_per_cm3": 6.28, "volume_Å3_per_atom": 14.88, "magnetic_order": "none", "dimensions_of_bonding": 3, "is_polar": false, "nearest_neighbours_Å": {"Co–P": 2.21, "P–Se": 2.34}, "neighbours": {"Co": "3 P (1 at 2.21 and 2 at 2.23 Å) and 3 Se (1 at 2.36, 1 at 2.40 and 1 at 2.43 Å) [CoP₃Se₃ octahedron, angles 81 to 99°]", "P": "3 Co (1 at 2.21 and 2 at 2.23 Å) and 1 Se at 2.34 Å", "Se": "1 P at 2.34 Å and 3 Co (1 at 2.36, 1 at 2.40 and 1 at 2.43 Å)"}, "shortest_distances_of_other_pairs_Å": {"Co–Co": 3.38}, "lowest_mixture_of_other_formulas": [{"formula": "CoP2", "space_group": "P2_1/c", "share_of_atoms": 0.5, "formation_energy_eV_per_atom": -0.519, "structure_is_from": "the Materials Project"}, {"formula": "CoSe2", "space_group": "Pnnm", "share_of_atoms": 0.5, "formation_energy_eV_per_atom": -0.335, "structure_is_from": "the Materials Project"}], "energy_above_that_mixture_meV_per_atom": -46}, "measured": ["Measured on CoPSe (pyrite type, high-pressure modification, Pa-3): density 6.29 g/cm³ (298 K, X-ray density).", "Measured on CoPSe (pyrite-type derivative, Pa-3): density 6.29 g/cm³ (298 K, high-pressure modification, X-ray density)."], "structure": {"cell": {"a": 5.786, "b": 5.572, "c": 5.731, "beta": 104.89}, "sites": [["Co", "4e", 0.2349, 0.0142, 0.2462], ["P", "4e", 0.1357, 0.1251, 0.8602], ["Se", "4e", 0.3453, 0.6244, 0.1564]], "relaxed_in": "r²SCAN", "before_relaxation": {"source": "a calculated one from the Alexandria database", "space_group": "P2_1/c", "cell": {"a": 5.806, "b": 5.594, "c": 5.751, "beta": 104.53}, "sites": [["Co", "4e", 0.2344, 0.0151, 0.2463], ["P", "4e", 0.1343, 0.1265, 0.8616], ["Se", "4e", 0.3463, 0.6256, 0.1554]]}}, "notes_on_the_results": {"notes": ["With a gap as narrow as this crystal's, r²SCAN can put the wrong valley lowest, as it does in Ge.", "Through its 3 Se, Co shares an edge with 1 Co, and corners with 4 Co (Co–Se–Co 119 to 120°). That count leaves out P.", "The formation energy is relative to ferromagnetic fcc Co (lower in r²SCAN than its usual form), black P (measured enthalpies usually start from red P or else from white P, which lies higher) and trigonal Se.", "Another structure of this formula, one from the Materials Project in space group Pbca, lies 4 meV per atom below the crystal, which counts as a tie, and has nearly the same volume.", "No lower state came from starting with parallel or opposed spins.", "The band gap is indirect, from a point near k = (0.37, 0, −0.37) to a point near k = (0.52, 0.46, −0.45). The least direct gap lies at a point near k = (0.37, 0.14, −0.34). Here k is in the reciprocal axes of the conventional cell.", "In r²SCAN, a gap as narrow as this crystal's is often half the real one, or less."]}, "run_times": {"relaxation_and_ground_state": ["The learned potential PET-OMat, first guess at the structure, which DFT may not use (12 atoms): 11 s on 4 vCPUs (AMD EPYC).", "r²SCAN single point, 4 runs (12 atoms): from 16 s (72 k-points, light settings) to 44 s (240 k-points) on 4 vCPUs (Intel Xeon), summing to 2.0 min.", "r²SCAN single point, 6 runs (spin-polarised, light settings): from 6 s to 39 s (both of those: 12 atoms, 150 k-points) on 16 vCPUs, summing to 1.7 min.", "r²SCAN relaxation (12 atoms, 120 k-points, 6 steps): 16 s on 16 vCPUs (Intel Xeon).", "r²SCAN single point with band energies (12 atoms, 126 k-points, bands at 222 k-points): 19 s on 16 vCPUs (Intel Xeon).", "r²SCAN single point with band energies, 2 runs (12 atoms, 126 k-points): 24 s (bands at 15 k-points) and 44 s (bands at 41 k-points) on 4 vCPUs (Intel Xeon).", "Together these used 50 vCPU-minutes."]}}